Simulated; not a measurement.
{"formula": "CsAuF6", "space_group": "R-3", "property": "point defect", "of": {"defect": "F vacancy"}, "method": {"name": "r²SCAN supercell at one k-point, searched from several starting structures in PBEsol, corrected for its size, and set against HSE06's band edges", "program": "VASP 6.6.1, with our DFT code for the band edges and the permittivity, and pydefect 0.10.1 for the correction", "known_error": "Seven anion vacancies' levels were 0.6 eV from measured ones on average; formation energies were 0.5 eV off for Schottky and Frenkel pairs, nearly all in halides, and a like calculation of neutral oxygen vacancies was 0.8 eV off."}, "notes": ["Charges from +1 to −3 were calculated, in a supercell of 48 atoms whose images lie 9.5 Å apart. There, at one mean-value k-point, away from Γ, VASP relaxed nine defect structures with PBEsol, and then, with r²SCAN, the best at each charge that the defect held. A relaxation stops, often at its first step in the second functional, once it is predicted to gain under 4 meV more in the first or 8 meV in the second, and that gain is counted. One that runs out of steps may have up to 50 meV left. The size correction (after Kumagai and Oba) uses a static permittivity of 4.4 to 4.5 by axis.", "The band edges are HSE06's, by our DFT code, 4.6 eV apart. Aligned by the mean electrostatic potential, HSE06's valence-band top lies 1.22 eV below r²SCAN's, and its conduction-band bottom 0.52 eV above r²SCAN's, whose gap is 2.85 eV with the supercell's settings. These values leave out spin–orbit coupling, which narrows the ground state's gap by 0.13 eV. Unless it is said below, a deep level stays put while those edges move, so its depth changes by that edge's shift.", "The remaining notes are on the crystal's structure and ground state.", "In our tests on compounds of Rh, Ir, Pd, Pt or Au with oxygen or a halogen, the gap in r²SCAN was typically 30 to 50% narrower than HSE06's, which may itself be too wide.", "With spin–orbit coupling a gap in r²SCAN is usually too narrow, so it needn't be nearer the real one than the gap without."], "caution": "Some of these results are doubtful; see the notes after them.", "values": {"stable_charges": null, "transition_levels": null, "formation_energy_with_fermi_level_at_valence_band_top_eV": null, "formation_energy_with_fermi_level_in_mid_gap_eV": null}, "structure": {"cell": {"a": 7.864, "c": 7.968}, "sites": [["Cs", "3a", 0, 0, 0], ["Au", "3b", 0, 0, 0.5], ["F", "18f", 0.0496, 0.2165, 0.6411]], "relaxed_in": "r²SCAN", "starting_structure": "a calculated one from the Materials Cloud three-dimensional crystals database, as copied in the data set Massive Atomic Diversity"}, "ground_state": {"method": "r²SCAN", "program": "our DFT code", "energy_above_hull_meV_per_atom": 0, "magnetic_order": "none"}, "notes_on_the_results": {"notes": ["The defect's levels aren't settled, since at a charge of −3 a run didn't finish or didn't settle.", "The study goes on without counting those runs of the defect, so none of the numbers below is settled. That leaves no calculated state at a charge of −3, though one there may be stable. It may lie far lower, so any formation energy below may be far too high, and any charge beyond those that were calculated is a guess. As the Fermi level rises through the gap, the defect's charge goes from +1 to 0, then −1. (+1/0) lies 0.83 eV above the valence-band top and 3.76 eV below the conduction-band bottom. (0/−1) lies 3.88 eV above the valence-band top and 0.71 eV below the conduction-band bottom. A missing state could only deepen the donor level.", "At a charge of +1, its nearest Au (at first 1.91 Å away) moves about 0.1 Å outwards. At a charge of 0, with one unpaired electron and 90% of the atoms' spin on one F and one Au, its nearest Au (at first 1.91 Å away) moves about 0.05 Å inwards. At a charge of −1, its nearest Au (at first 1.91 Å away) moves about 0.15 Å inwards.", "Formation energy, not settled: 1.01 eV with the Fermi level in mid-gap (0.18 eV at the valence-band top and 0.30 eV at the conduction-band bottom), with a chemical potential, counted from the element at 0 K, of −0.98 eV for F, in equilibrium with solid CsAuF₄ from the Materials Project. By these energies the crystal can't form from F₂ at 1000 K and 1 bar (−1.09 eV for F), so the growth that needs the least of that gas is taken, whether or not it is the best.", "At a charge of +1 the defect can capture an electron from the conduction-band bottom, which frees 3.76 eV. Its luminescence isn't settled, since its levels aren't, so these numbers are only for information. The atoms then move, by 5.2 amu^½ Å in mass-weighted distance, and give 0.65 eV to phonons, so the emission peaks at 3.10 eV. Of that relaxation, 0.30 eV is the correction for the cell's size, mostly for the ions' polarisation beyond it. The motion and its forces are only those within the cell. By the forces that set off that motion, the phonons' mean energy is 52 meV, and so the Huang–Rhys factor is 13. That makes the band 0.43 eV wide at half its height in the cold, and 0.50 eV at 300 K. The two states' parabolas cross 3.7 eV up, which is the classical barrier to capture without light. Any error in HSE06's gap passes into these energies.", "At a charge of −3 at least one starting structure didn't settle, or rearranged the whole cell, and is left out. (+1/0) lies inside r²SCAN's own valence band, and is in the gap only if it really stays put while that edge moves to HSE06's."]}, "run_times": {"this_property": ["Our DFT code, r²SCAN single point (8 atoms, 81 k-points): 7 s on 4 vCPUs (Intel Xeon).", "Our DFT code, HSE06 single point with band energies (8 atoms, 81 k-points, bands at 2 k-points): 3.7 min on 16 vCPUs (Intel Xeon).", "Our DFT code, r²SCAN single point with band energies (8 atoms, 162 k-points, bands at 4 k-points): 16 s on 4 vCPUs (Intel Xeon).", "Our DFT code, r²SCAN DFPT Γ-point phonons, permittivity and Born charges with their ground state (8 atoms, 5×5×5 k-mesh, further k-points of its own for the field's response): 16 s on 16 vCPUs (AMD EPYC).", "pydefect, finite-size charge corrections, 8 runs: 2 to 3 s each on 4 vCPUs, summing to 18 s.", "Its runs, timed or not, include those on the perfect crystal, and any on an element, but not those behind its hull of competing phases."]}}